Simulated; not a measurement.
{"formula": "Sc2RuIn2", "space_group": "I4/mmm", "property": "Mössbauer parameters", "of": {"nucleus": "99Ru"}, "method": {"name": "r²SCAN", "program": "dft", "known_error": "In our tests its isomer shifts missed 11 measured ones by 0.06 mm/s on average, of a range of 1.9."}, "notes": ["The parameters are for atoms at rest. Velocities are for the γ ray of 89.4 keV. The coupling is eQVzz, for the excited level's tabulated quadrupole moment Q of +231 mb (Stone, IAEA, INDC(NDS)-0833, 2021).", "The isomer shift is against Ru metal, from the density at the nucleus by a straight line that is fitted to the measured shifts of 11 sites. Four of those are complex ions, which we calculated in salts of our own choice. We haven't compared this nucleus's calculated couplings with measured ones.", "Spin–orbit coupling is left out, which can move the gradients at and beside In. In our tests it moved some heavy elements' by next to nothing, and Bi's in Bi₂Se₃ by over half."], "structure": {"cell": {"a": 3.217, "c": 19.963}, "sites": [["Sc", "4e", 0, 0, 0.4226], ["Ru", "2a", 0, 0, 0], ["In", "4e", 0, 0, 0.1912]], "relaxed_in": "r²SCAN", "starting_structure": "a calculated one from the Alexandria database"}, "values": {"sites": {"Ru": {"isomer_shift_mm_per_s": 0.01, "quadrupole_coupling_mm_per_s": 0.68, "Vzz_1e21_V_per_m2": 8.74, "asymmetry": 0, "Vzz_axis": "along c"}}}, "ground_state": {"method": "r²SCAN", "program": "dft", "energy_above_hull_meV_per_atom": 95, "magnetic_order": "none"}, "notes_on_the_results": {"notes": ["By Löwdin's projections, Ru's d orbitals hold 7.55 electrons, and dxy + dx²−y² − (dxz + dyz)/2 − dz² is −0.16, with z along the axis of Vzz. These counts move charge from anions to cations, so they compare only between sites with like neighbours, and to about 0.03 electron. A positive imbalance makes Vzz more positive, but uneven p orbitals, which aren't counted, often outweigh it."]}, "run_times": {"this_property": ["r²SCAN single point with electric field gradients, 2 runs (5 atoms): 42 s (2,048 k-points) and 55 s (3,888 k-points) on 4 vCPUs (Intel Xeon).", "r²SCAN single point (5 atoms, 1,125 k-points): 21 s on 4 vCPUs (Intel Xeon).", "Together these used 7.9 vCPU-minutes."]}}